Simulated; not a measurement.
{"formula": "Ir2VTe6", "space_group": "C2/m", "property": "magnetic moments under pressure", "method": {"name": "r²SCAN, from cells of slightly less and more volume with the shape and atoms relaxed, at 0 K", "program": "dft", "known_error": "In our tests of r²SCAN on three strongly magnetic metals, the net moment's fall with pressure was within 12% of the measured one in two of them, but three times too small in YFe₂, and in 29 crystals whose d ln m/d ln V was 1 or more, another meta-GGA found no magnetic order in half, and typically differed by a factor of two in the rest."}, "notes": ["The values leave out spin–orbit coupling.", "The remaining notes are on the crystal's structure and ground state.", "A non-collinear magnetic order, of which none was calculated, may be lower.", "r²SCAN can give a metal moments that are too large, or that the real one lacks, and can choose the wrong order."], "values": {"log_moment_slope_with_log_volume": 1.02, "hydrostatic_bulk_modulus_GPa": 69.6}, "structure": {"cell": {"a": 20.133, "b": 4.05, "c": 5.53, "beta": 90.97}, "sites": [["Ir", "4i", 0.3382, 0, 0.4768], ["V", "2a", 0, 0, 0], ["Te", "4i", 0.1205, 0, 0.7908], ["Te", "4i", 0.2148, 0, 0.2736], ["Te", "4i", 0.4545, 0, 0.7062]], "relaxed_in": "r²SCAN", "starting_structure": "a calculated one from the Open Quantum Materials Database"}, "ground_state": {"method": "r²SCAN", "program": "dft", "energy_above_hull_meV_per_atom": 31, "magnetic_order": "antiferromagnetic"}, "notes_on_the_results": {"notes": ["With 2% less and more volume (steps of 0.02 in ln V), and the shape and atoms relaxed, in the same magnetic order, the pressure changes by +1.47 and −1.31 GPa, which is a bulk modulus of 69.6 GPa. Each 1% of volume changes a by 0.18%, b by 0.25% and c by 0.58%, and the angles too.", "The integral of the spin density's size, which is 0.38 μB per atom, changes by −2.00% when squeezed and by +2.08% when stretched, so d ln m/d ln V is 1.02."]}, "run_times": {"this_property": ["r²SCAN relaxation in a fixed cell, 7 runs (18 atoms, 225 k-points, spin-polarised): from 42 s (3 steps) to 3.3 min (5 steps) on 16 vCPUs, summing to 14 min."]}}